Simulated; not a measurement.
{"formula": "ScZr3", "space_group": "Pmm2", "property": "plasma frequency and Fermi velocity", "method": {"name": "r²SCAN", "program": "The DFT code and BoltzTraP2 26.3.1", "known_error": "In our tests on 28 metals, its plasma frequencies missed the measured ones by 13% in the median and were mostly too high, most of all in the magnets Fe and FeSn, at 1.7 and 2.6 times the measured."}, "notes": ["BoltzTraP2 interpolated the bands from 340 irreducible k-points. The sums over the Fermi surface are at 300 K, without spin–orbit coupling. The plasma frequency is Drude's, unscreened. All electrons are taken to have one mean free path λ, which isn't calculated. Correlations that make electrons heavier are left out."], "caution": "The crystal's structure or ground state is in some doubt; see the notes after the results.", "values": {"plasma_frequency_eV": 2.93, "rms_fermi_velocity_1e5_m_per_s": 3.46, "resistivity_times_mean_free_path_1e-16_ohm_m2": 21.7, "lowest_plasma_frequency_eV": 2.09, "highest_plasma_frequency_eV": 3.41, "resistivity_times_mean_free_path_along_best_axis_1e-16_ohm_m2": 16.1, "resistivity_times_mean_free_path_along_worst_axis_1e-16_ohm_m2": 38.4}, "structure": {"cell": {"a": 3.258, "b": 5.121, "c": 5.666}, "sites": [["Sc", "1a", 0, 0, 0], ["Zr", "1b", 0, 0.5, 0.3296], ["Zr", "1c", 0.5, 0, 0.4957], ["Zr", "1d", 0.5, 0.5, 0.8265]], "relaxed_in": "r²SCAN", "starting_structure": "a calculated one from the Alexandria database"}, "ground_state": {"method": "r²SCAN", "program": "dft", "energy_above_hull_meV_per_atom": 17, "magnetic_order": "none"}, "notes_on_the_results": {"notes": ["The plasma frequency is 3.41 eV along a, 3.13 along c and 2.09 along b, with a root mean square of 2.93. On their own k-mesh, these sums have 0.65 states per eV and atom at the Fermi level.", "The resistivity times λ is 16.1 × 10⁻¹⁶ Ω m² along a, 20.0 along c and 38.4 along b, with a harmonic mean of 21.7.", "The remaining notes are on the crystal's structure and ground state.", "Another structure of this formula, one from the Materials Project in space group P6_3/mmc, lies 10 meV per atom below the crystal."]}, "run_times": {"this_property": ["r²SCAN single point with band energies, 3 runs (4 atoms, 450 k-points): from 16 s (bands at 144 k-points) to 24 s (bands at 320 k-points) on 4 vCPUs (Intel Xeon), summing to 61 s.", "BoltzTraP2, band interpolation and Boltzmann transport, 2 runs (4 atoms, 7 bands): 3 s (144 irreducible k-points) and 3 s (340 irreducible k-points) on 4 vCPUs (AMD EPYC).", "Together these used 4.5 vCPU-minutes."]}}